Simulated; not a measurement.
{"formula": "La2ScHfP4", "space_group": "P2/m", "property": "orbital make-up of the electronic states", "method": {"name": "r²SCAN, with Löwdin's projections of the states", "program": "our DFT code", "known_error": "In our tests on 61 crystals, our DFT code and VASP agreed within 0.05 eV on a centre and 1 point on a share nine times in ten, but another choice of orbitals often changes a share by 10 to 60% of itself, and typically moves a centre by 0.1 eV, or by 0.3 for an early metal's d and 0.7 for a metal's p."}, "notes": ["Our DFT code projects the states on free atoms' orbitals, made orthogonal by Löwdin's method, and our own script averages over energy, so counts and shares are approximate.", "A shell's centre is the mean energy of the middle 80% of its filled states, over all its element's atoms, and its marks are the means around their 10% and 90% points. Its count includes its share of the bonds, so a formally empty shell has one too.", "Energies are from the Fermi level, and states are counted down to −12 eV, or −17 for La 5d, Sc 3d, Hf 5d and P 3p. A shell may have gaps between its marks, so its centre is a mean and needn't be a level. Weight in a distant band can pull a mark far out, and the centre too.", "Densities of states are of both spins, and are converged to about 5%, except beside narrow peaks and in dips. Those at the Fermi level are averaged over about 0.1 eV, so beside a steep edge they take in its tail.", "The rest of the states lies in shells that aren't named, such as most elements' outer s, or in no orbital, as between the atoms. Most metals' empty p shells aren't projected on, so their neighbours' counts and shares take in part of that weight.", "The d shells of La and Sc are wide enough to take in part of the neighbours' states, so their weight in the filled states and at the Fermi level can be too high.", "The f shell of La is empty in the free atom, so its count is mixed in from other states, and its weight in the filled states and at the Fermi level depends much on the projection.", "These states are calculated without spin–orbit coupling, which would split Hf 5d."], "structure": {"cell": {"a": 6.887, "b": 3.973, "c": 6.972, "beta": 109.18}, "sites": [["La", "1a", 0, 0, 0], ["La", "1e", 0.5, 0.5, 0], ["Sc", "1f", 0, 0.5, 0.5], ["Hf", "1g", 0.5, 0, 0.5], ["P", "2m", 0.2427, 0, 0.7173], ["P", "2n", 0.2643, 0.5, 0.2837]], "relaxed_in": "r²SCAN", "starting_structure": "a calculated one from the Alexandria database"}, "values": {"filled_shells": {"La 5d": {"electrons_per_atom": 2.1, "centre_eV": null, "lower_mark_eV": null, "upper_mark_eV": -1.1}, "La 4f": {"electrons_per_atom": 0.2, "centre_eV": -2.13, "lower_mark_eV": -5.6, "upper_mark_eV": -0.5}, "Sc 3d": {"electrons_per_atom": 1.7, "centre_eV": -2.66, "lower_mark_eV": null, "upper_mark_eV": -1.2}, "Hf 5d": {"electrons_per_atom": 2.8, "centre_eV": null, "lower_mark_eV": null, "upper_mark_eV": -1.3}, "P 3p": {"electrons_per_atom": 3.9, "centre_eV": -2.87, "lower_mark_eV": -4.4, "upper_mark_eV": -1.6}}, "states_at_the_fermi_level_per_eV_per_atom": 0.22, "mean_states_per_eV_per_atom_in_ranges_from_the_fermi_level": {"−1.5 to 0 eV": 0.17, "−0.3 to 0 eV": 0.19, "0 to 0.3 eV": 0.3, "0 to 1.5 eV": 0.44}, "shares_at_the_fermi_level_percent": {"La 5d": 34, "Hf 5d": 23, "P 3p": 17, "Sc 3d": 14, "La 4f": 7, "the rest": 5}, "states_at_the_fermi_level_per_eV_per_atom_of_its_element": {"La 5d": 0.3, "La 4f": 0.06, "Sc 3d": 0.25, "Hf 5d": 0.4, "P 3p": 0.075}}, "ground_state": {"method": "r²SCAN", "program": "our DFT code", "energy_above_hull_meV_per_atom": 39, "magnetic_order": "none"}, "notes_on_the_results": {"notes": ["Part of La 5d lies far down, among the s bands, which pull its lower mark down to −9.5 eV, and can pull its centre too, which comes out at −3.33 eV, so neither is given as a value.", "Part of Hf 5d lies far down, among the s bands, which pull its lower mark down to −8.8 eV, and can pull its centre too, which comes out at −3.42 eV, so neither is given as a value.", "Part of Sc 3d lies far down, among the s bands, which pull its lower mark down to −7.3 eV, so that isn't given as a value.", "Within 1.5 eV of the Fermi level the density of states, per eV and atom and averaged over about 0.1 eV, is highest (0.61) at the upper end of that range. Within 1.5 eV of the Fermi level it is lowest (0.096) at −0.90 eV."]}, "run_times": {"this_property": ["Our DFT code, r²SCAN single point with density of states (8 atoms, 324 k-points, 1,700-point k-mesh for the density of states): 34 s on 16 vCPUs (AMD EPYC)."]}}